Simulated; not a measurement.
{"formula": "Y2CuAl", "space_group": "P4/mmm", "property": "Bader charges", "method": {"name": "r²SCAN, with Bader's analysis of the density", "program": "our DFT code", "known_error": "In our tests on over 100 crystals, our DFT code's and VASP's mean charges of an element differed by 0.01 e in the median, and by about 0.3 e at most, in perchlorates, where our DFT code's match a calculation with all the electrons."}, "notes": ["A Bader charge is not an oxidation state: in a salt it's usually smaller, and in an alloy it also counts how the atoms share the space.", "Our own script averages the atoms' charges, and gives any maximum of the density on a bond between two like atoms of a non-metal or metalloid to those atoms.", "Electrons between the atoms, as in an electride, count as an atom's unless the density has a maximum there."], "caution": "The crystal's structure or ground state is in some doubt; see the notes after the results.", "structure": {"cell": {"a": 3.48, "c": 7.348}, "sites": [["Y", "2g", 0, 0, 0.2349], ["Cu", "1c", 0.5, 0.5, 0], ["Al", "1d", 0.5, 0.5, 0.5]], "relaxed_in": "r²SCAN", "starting_structure": "a calculated one from the Alexandria database"}, "values": {"mean_charges_e": {"Y": 1.45, "Cu": -1.47, "Al": -1.43}, "mean_basin_volumes_Å3": {"Y": 17.2, "Cu": 24.9, "Al": 29.8}}, "ground_state": {"method": "r²SCAN", "program": "our DFT code", "energy_above_hull_meV_per_atom": 35, "magnetic_order": "none"}, "notes_on_the_results": {"notes": ["The remaining notes are on the crystal's structure and ground state.", "Learned potentials relaxed some other structures of this formula and put them higher, and DFT didn't calculate them, so one may still be lower."]}, "run_times": {"this_property": ["Our DFT code, r²SCAN single point with Bader charges (4 atoms, 2,352 k-points): 16 s on 4 vCPUs (AMD EPYC)."]}}